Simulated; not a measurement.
{"formula": "Nb3As", "space_group": "P4_2/n", "property": "surface energy and work function", "of": {"face": "(0 0 1)", "termination": "Nb (out of NbAs), with As (out of NbAs) at 0.21 Å and 2 Nb at 1.32 Å beneath it as cut"}, "method": {"name": "r²SCAN on a slab", "program": "dft", "known_error": "In our r²SCAN tests, work functions were 0.2 eV too low on average and up to 0.7 (37 faces of 16 crystals), and five elements' mean surface energies within 21% of measurement; compounds' are untested."}, "notes": ["The surface stress is rough: in our test on one face of a metal, it went from 0.8 to 1.9 N/m with the mesh and the thickness.", "The cut isn't flat, but goes round some atoms.", "The cut breaks 37.6 Nb–Nb (2.86 to 3.53 Å) and 15.1 Nb–As (2.62 to 2.69 Å) bonds per nm², for the two new faces together.", "The slab is bare and stoichiometric. A learned potential (PET-OMat) chose its cut and starting positions, from which r²SCAN relaxed it. A reconstruction may have been missed, and no other thickness was tried."], "caution": "The crystal's structure or ground state is in some doubt; see the notes after the results.", "structure": {"origin_choice": 2, "cell": {"a": 10.307, "c": 5.229}, "sites": [["Nb", "8g", 0.0362, 0.5559, 0.2394], ["Nb", "8g", 0.1011, 0.2384, 0.0196], ["Nb", "8g", 0.1563, 0.6657, 0.7264], ["As", "8g", 0.0436, 0.2286, 0.521]], "relaxed_in": "r²SCAN", "starting_structure": "a measured one from the Crystallography Open Database", "slab": {"atoms": 64, "thickness_A": 10.5, "surface_cell": {"a": 10.31, "b": 10.31, "gamma": 90.0}}}, "values": {"surface_energy_J_per_m2": 2.19, "work_function_eV": 4.05, "tensile_surface_stress_averaged_over_directions_N_per_m": 2.4, "outer_atoms_move_out_from_slab_middle_A": {"Nb": -0.37}}, "ground_state": {"method": "r²SCAN", "program": "dft", "energy_above_hull_meV_per_atom": 0, "magnetic_order": "none"}, "notes_on_the_results": {"notes": ["Another cut of this face gives 2.29 J/m².", "The remaining notes are on the crystal's structure and ground state.", "Learned potentials relaxed some other structures of this formula and put them higher, and DFT didn't calculate them, so one may still be lower."]}, "run_times": {"this_property": ["The learned potential PET-OMat, first guess at the structure, which DFT may not use (32 atoms): 17 s on 4 vCPUs (AMD EPYC).", "The learned potential PET-OMat, screening and relaxations of candidate slabs, 4 runs: from 67 s (at most 112 atoms, 1 face) to 3.3 min (at most 112 atoms, 10 faces) on 16 vCPUs (AMD EPYC), summing to 8.9 min.", "r²SCAN relaxation in a fixed cell (64 atoms, 21 k-points, cell with vacuum, 7 steps): 94 s on 16 vCPUs (AMD EPYC).", "r²SCAN single point (64 atoms, 44 k-points, cell with vacuum): 99 s on 16 vCPUs (Intel Xeon).", "r²SCAN single point (32 atoms, 396 k-points): 3.1 min on 4 vCPUs (AMD EPYC 9R45).", "r²SCAN relaxation in a fixed cell, 4 runs (cell with vacuum): from 71 s (32 atoms, 28 k-points, 7 steps) to 2.1 min (64 atoms, 16 k-points, 8 steps) on 16 vCPUs, summing to 6.3 min.", "r²SCAN single point, 2 runs (32 atoms): 5 s (462 k-points) and 5 s (66 k-points, cell with vacuum) on one H100 GPU.", "r²SCAN single point, 3 runs (cell with vacuum): from 59 s to 75 s (both of those: 64 atoms, 36 k-points) on 16 vCPUs (AMD EPYC), summing to 3.3 min.", "r²SCAN single point (32 atoms, 468 k-points): 82 s on 4 vCPUs (AMD EPYC 9R45).", "Together these used 6.1 vCPU-hours and 10 s of an H100.", "These runs were for 5 cuts of its faces together."]}}